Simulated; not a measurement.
{"formula": "CaNi2O4", "space_group": "P2/c", "property": "a calculation that gave no result", "of": {"calculation": "magnetocrystalline anisotropy", "settings": {"functional": "r2SCAN", "self-consistent": false}}, "method": {"name": "magnetocrystalline anisotropy, for the crystal as relaxed in r²SCAN+U (U = 2.4 eV on Ni)", "program": "dft"}, "notes": ["The remaining notes are on the crystal's structure and ground state.", "In our tests on oxides, the gap in r²SCAN with a U missed measured ones by 0.5 eV on average, and was about as often too wide as too narrow.", "r²SCAN+U can choose the wrong magnetic order, or give one to a crystal that really has none."], "caution": "The crystal's structure or ground state is in some doubt; see the notes after the results.", "structure": {"cell": {"a": 5.841, "b": 4.942, "c": 11.937, "beta": 114.85}, "sites": [["Ca", "2e", 0, 0.1371, 0.25], ["Ca", "2f", 0.5, 0.5273, 0.25], ["Ni", "2a", 0, 0, 0], ["Ni", "2d", 0.5, 0, 0], ["Ni", "4g", 0.2419, 0.496, 0.9916], ["O", "4g", 0.1159, 0.3224, 0.0986], ["O", "4g", 0.1958, 0.1732, 0.9038], ["O", "4g", 0.3029, 0.1838, 0.586], ["O", "4g", 0.3863, 0.3281, 0.397]], "relaxed_in": "r²SCAN+U (U = 2.4 eV on Ni)", "starting_structure": "a calculated one from the Materials Project"}, "ground_state": {"method": "r²SCAN+U", "program": "dft", "energy_above_hull_meV_per_atom": 7, "magnetic_order": "ferrimagnetic", "kind_of_order_is_decided_in_this_method": false}, "notes_on_the_results": {"notes": ["The anisotropy is not settled, since second variation couldn't be solved, and self-consistent runs alone aren't made for an order of so low a symmetry. The finest k-mesh has 64 points, with a smearing of 0.05 eV.", "The remaining notes are on the crystal's structure and ground state.", "The magnetic order is undecided, since the lowest states are too close to rank with confidence."]}, "run_times": {"this_calculation": ["r²SCAN single point with force-theorem magnetic anisotropy, stopped by an error (28 atoms, 64 k-points, spin-polarised): 57 s on 16 vCPUs (AMD EPYC).", "r²SCAN single point (28 atoms, 64 k-points, spin-polarised): 47 s on 16 vCPUs (AMD EPYC).", "pymatgen, Ewald sums of magnetic dipoles: 1 s on 4 vCPUs (AMD EPYC).", "Together these used 28 vCPU-minutes."]}}